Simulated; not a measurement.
{"formula": "YCoGe2", "space_group": "Immm", "property": "electric field gradients and quadrupole couplings", "method": {"name": "r²SCAN", "program": "dft", "known_error": "In our tests on 74 crystals, 83 quadrupole couplings of various elements lay typically 10% from the measured ones, and within 25% four times in five, though small ones can be far off."}, "notes": ["The gradients are for atoms at rest. Vzz is the tensor's principal value of largest size. A coupling is the size of eQVzz/h, for the isotope's tabulated quadrupole moment Q (Stone, IAEA, INDC(NDS)-0833, 2021). A site's number counts its element's sites in the structure's order.", "The remaining notes are on the crystal's structure and ground state.", "r²SCAN puts the magnetic metals Cr, Fe and Co too low in energy beside many of their compounds, so one that has been made can seem unstable, most of all where that element is among its competing phases."], "caution": "Some of these results are doubtful; see the notes after them.", "structure": {"cell": {"a": 4.146, "b": 8.587, "c": 15.566}, "sites": [["Y", "4g", 0, 0.2383, 0], ["Y", "4i", 0, 0, 0.2082], ["Co", "8l", 0, 0.2484, 0.3532], ["Ge", "4i", 0, 0, 0.4163], ["Ge", "4j", 0.5, 0, 0.0794], ["Ge", "8l", 0, 0.3392, 0.196]], "relaxed_in": "r²SCAN", "starting_structure": "a calculated one from the Open Quantum Materials Database"}, "values": {"sites": {"Y1": {"Vzz_1e21_V_per_m2": 5.07, "asymmetry": 0.97}, "Y2": {"Vzz_1e21_V_per_m2": -2.59, "asymmetry": 0.38}, "Co": {"Vzz_1e21_V_per_m2": -3.71, "asymmetry": 0.59, "Vzz_axis": "towards a neighbouring Ge", "isotope": "59Co", "quadrupole_coupling_size_MHz": 37.7, "highest_NQR_line_MHz": 7.77}, "Ge1": {"Vzz_1e21_V_per_m2": -15.9, "asymmetry": 0.25, "isotope": "73Ge", "quadrupole_coupling_size_MHz": 75.3, "highest_NQR_line_MHz": 12.5}, "Ge2": {"Vzz_1e21_V_per_m2": -6.42, "asymmetry": 0.72, "isotope": "73Ge", "quadrupole_coupling_size_MHz": 30.4, "highest_NQR_line_MHz": 4.85}, "Ge3": {"Vzz_1e21_V_per_m2": 13.5, "asymmetry": 0.15, "isotope": "73Ge", "quadrupole_coupling_size_MHz": 64.0, "highest_NQR_line_MHz": 10.7}}}, "ground_state": {"method": "r²SCAN", "program": "dft", "energy_above_hull_meV_per_atom": 16, "magnetic_order": "none"}, "notes_on_the_results": {"notes": ["By Löwdin's projections, Co's d orbitals hold 8.02 electrons, and dxy + dx²−y² − (dxz + dyz)/2 − dz² is −0.06, with z along the axis of Vzz. These counts move charge from anions to cations, so they compare only between sites with like neighbours, and to about 0.03 electron. A positive imbalance makes Vzz more positive, but uneven p orbitals, which aren't counted, often outweigh it.", "At Y1, Y2, Ge1, Ge2 and Ge3, a coarser mesh of k-points may change the gradient by up to a quarter, or by 0.04 × 10²¹ V/m² where it is small.", "Where the asymmetry is near 1, Vzz's sign and axis say little.", "The remaining notes are on the crystal's structure and ground state.", "Another structure of this formula, one from the Materials Project in space group Cmcm, lies 8 meV per atom below the crystal."]}, "run_times": {"this_property": ["r²SCAN single point with electric field gradients, 2 runs (16 atoms): 17 s (384 k-points) and 22 s (640 k-points) on 16 vCPUs (AMD EPYC).", "r²SCAN single point (16 atoms, 384 k-points): 33 s on 16 vCPUs (Intel Xeon).", "Together these used 19 vCPU-minutes."]}}